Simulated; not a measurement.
{"formula": "HgZn2S3", "space_group": "Fdd2", "property": "refractive index and optical absorption", "method": {"name": "r²SCAN by independent particles, moved to HSE06's gap, without excitons, local fields, phonons or spin–orbit coupling", "program": "dft", "known_error": "In our tests on 54 crystals with direct gaps over 1.2 eV, it missed the refractive index measured below the gap by 3% on average, while Abbe numbers were about a quarter too high, and absorption near the edge was often only half the measured."}, "notes": ["The onsets share the error of HSE06's gap. In our tests on 150 semiconductors to which it gave 1 to 4 eV, HSE06 missed the measured gap by 0.3 eV on average, and was up to about 1 eV too narrow in ionic ones.", "The remaining notes are on the crystal's structure and ground state.", "The gap in r²SCAN is typically 20 to 30% too narrow, by our tests."], "structure": {"cell": {"a": 7.88, "b": 23.652, "c": 11.056}, "sites": [["Hg", "16b", 0.0033, 0.1707, 0], ["Zn", "8a", 0, 0, 0.4993], ["Zn", "8a", 0, 0, 0.9994], ["Zn", "16b", 0.0003, 0.165, 0.4996], ["S", "16b", 0.0012, 0.2584, 0.1338], ["S", "16b", 0.0161, 0.4207, 0.6224], ["S", "16b", 0.0174, 0.0824, 0.617]], "relaxed_in": "r²SCAN", "starting_structure": "a calculated one from the Alexandria database"}, "values": {"refractive_index_at_long_wavelengths": 2.45, "electronic_permittivity": 6.01, "refractive_index_at_589_nm": 2.74, "refractive_index_at_589_nm_by_polarisation": {"along a": 2.77, "along b": 2.72, "along c": 2.72}, "birefringence_at_long_wavelengths": 0.025, "birefringence_at_589_nm": 0.051, "abbe_number": null, "onset_of_direct_absorption_at_1_per_μm_eV": 2.14, "onset_above_band_gap_eV": 0.03, "onset_of_direct_absorption_at_10_per_μm_eV": 3.22, "direct_absorption_at_589_nm_per_μm": 0, "efficiency_of_an_ideal_solar_cell_0.5_μm_thick_by_direct_absorption_percent": 19.3}, "ground_state": {"method": "r²SCAN", "program": "dft", "energy_above_hull_meV_per_atom": 21, "magnetic_order": "none"}, "notes_on_the_results": {"notes": ["Every transition is moved up by 0.65 eV, which makes the least direct gap 2.11 eV, as in HSE06. That is also its band gap.", "The transition across r²SCAN's least direct gap, at Γ, is allowed: its Kane energy 2|p|²/m is 5.49 eV, as a mean over polarisations (8.5 along a, 0.00 along b and 7.9 along c). That is summed over the 2 transitions within about 0.03 eV of the lowest. Another strong transition lies only 0.04 eV higher, and isn't counted.", "The polarisations' onsets lie close together: their spread, from where one reaches 1 per μm to where all do, is 0.04 eV.", "Up to 9 eV, the mean ε₂, smoothed, has peaks of 5.6 at 4.5 eV and 11 at 7.0 eV.", "The mean index rises by 0.1246 from 656 to 486 nm, for an Abbe number of 14.0, which doesn't count, since the crystal absorbs at or near those wavelengths.", "Sunlight (AM1.5G) offers 12.3 mA/cm² above the band gap of 2.11 eV, of which a film 500 nm thick on a mirror, with no reflection at its front, absorbs 11.6. With only the radiative loss of a perfect absorber with that gap, a film's efficiency would be 19.3%."]}, "run_times": {"this_property": ["HSE06 single point (24 atoms, 32 k-points): 36 s on 32 vCPUs (AMD EPYC).", "r²SCAN single point with independent-particle optics, 2 runs (24 atoms, 32 k-points): 56 s (1 k-point for the optics, 35 empty bands) and 14 min (97 empty bands) on 4 vCPUs (AMD EPYC).", "Together these used 80 vCPU-minutes."]}}